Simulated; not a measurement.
{"formula": "TaNb2W", "space_group": "Fm-3m", "property": "optical response and colour of a metal", "method": {"name": "r²SCAN", "program": "dft", "known_error": "In our tests on 21 metals, its reflectance near 633 nm missed the measured one by 4 percentage points in the median, but by 19 to 28 in copper, TiN and AuAl₂, and in an earlier test by 38 in VN."}, "notes": ["The spectrum is that of independent particles, without local fields or spin–orbit coupling. The free electrons' damping isn't calculated, but taken as 0.1 eV. The transitions between bands are smeared by 0.1 eV, and their lifetimes, which would smooth peaks and dips, are left out.", "A reflectance is a flat surface's at normal incidence, and the colour is that of its mirror reflection in daylight. They and ε are means over polarisations. The film is free-standing and has that mean ε, and the sunlight is AM1.5G. The sphere is far smaller than the wavelength, and a value for a range is a mean over photon energy.", "The lowest plasmon is taken as the first energy at which ε₁ rises through zero with an ε₂ under 2, or under 5 if that zero is sharp. The strongest peak of energy loss can lie far higher. Over 8 eV ε₁ often grazes zero, so the plasmon can be many eV wide, and another zero could have counted. Its energy hasn't been tested against measurement."], "caution": "The crystal's structure or ground state is in some doubt; see the notes after the results.", "values": {"unscreened_plasma_energy_of_free_electrons_eV": 8.51, "lowest_plasmon_eV": 14.16, "interband_onset_eV": null, "reflectance_percent": {"450 nm": 52, "550 nm": 54, "633 nm": 54, "650 nm": 54}, "permittivity_at_633_nm": {"ε1": 0.03, "ε2": 21}, "interband_ε2": {"0.5 eV": 36, "0.75 eV": 14, "1 eV": 7.6, "1.25 eV": 8.5, "1.5 eV": 12, "2 eV": 20, "3 eV": 21, "5 eV": 22}, "colour_CIELAB": {"L*": 79, "a*": 0, "b*": 2, "C*": 2}, "sunlight_absorbed_by_an_opaque_piece_percent": 33, "daylight_through_a_10_nm_film_percent": 21, "absorption_of_a_small_sphere_in_water_um2_per_um3": {"400 to 700 nm": 12, "700 to 1350 nm": 5.4}, "mean_interband_ε2_from_800_to_2500_nm": 12}, "structure": {"cell": {"a": 6.525}, "sites": [["Ta", "4a", 0, 0, 0], ["Nb", "8c", 0.25, 0.25, 0.25], ["W", "4b", 0.5, 0.5, 0.5]], "relaxed_in": "r²SCAN", "starting_structure": "a calculated one from the Alexandria database"}, "ground_state": {"method": "r²SCAN", "program": "dft", "energy_above_hull_meV_per_atom": 45, "magnetic_order": "none"}, "notes_on_the_results": {"notes": ["The mean ε₁ first rises through zero at 1.95 eV, but with an ε₂ of 21 that is too damped to count as a plasmon. The lowest zero that is sharp, or has little loss, is the plasmon at 14.16 eV.", "Up to 8 eV, the mean ε₂ of the transitions between bands has local peaks of 21 at 3.0 eV and 25 at 5.3 eV. It is already over 1 at 0.3 eV, the lowest energy that is looked at, so no onset is given. A clear window, in which it stays under 1 just above the plasmon, is looked for only where the plasmon lies under 5 eV.", "Between 0.5 and 5 eV, a small sphere of it in water absorbs with its most prominent peak at 4.16 eV, where its cross-section for each volume is 32 μm² per μm³ and ε is 0.85 + 13i. The sphere's plasmon needs ε₁ near −3.5 and a small ε₂.", "The remaining notes are on the crystal's structure and ground state.", "Another structure of this formula, one from OQMD in space group F-43m, lies 25 meV per atom below the crystal."]}, "run_times": {"this_property": ["r²SCAN single point with independent-particle optics (4 atoms, 1,024 k-points, 70 bands, k·p interpolation between the k-points): 32 s on 4 vCPUs (Intel Xeon)."]}}